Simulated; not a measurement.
{"material": "Pm-3n Mo₃Ge(100) on Fm-3m NbN(100)", "family": "joints between two conductors", "design": {"substrate": "NbN", "film": "Mo3Ge", "fit": 1}, "method": "One abrupt interface between two stoichiometric slabs in vacuum, at 0 K, with the film strained to the substrate. Indices are on the axes of each space group's standard setting. Each crystal was relaxed beforehand in r²SCAN+rVV10 in VASP. The learned potential PET-MAD ranked its faces and endings, and with D3 chose the arrangement, and but for magnetic metals and some other magnets set the film's thinning and inner displacements and each slab's far face, which DFT holds as they are. r²SCAN+rVV10 in our DFT code (PAW, 480 eV, dipole correction) relaxed up to 6 Å on each side of the interface, and the same atoms of each slab alone, for up to three pairs of endings. The values are those of the pair with the highest work of separation less the cost of its two cuts, which is the potential's less what the bare slabs gain in DFT.", "check_against_measurements": {"summary": "The works were compared with published values for 30 pairs. The 6 pairs of solid elements, whose values rest on estimated surface energies, were 0.27 J/m² off (root mean square), but the 24 of a metal on a carbide, nitride or boride, mostly measured as liquid drops and then raised by 28% (the median by which the solid metals' calculated surface energies exceed their liquids' measured surface tensions), were 1.3 J/m² too high on average, and their differences hardly beat predicting none (1.15 against 1.26 J/m²). The work functions of 41 faces, nearly all of elements, were 0.31 eV off, and 0.11 eV too low on average. Works between other compounds, and the distance, are unchecked. About a fifth of the library was added after this comparison: most of its magnets, ordered alloys and semimetals, every crystal of over 24 atoms, and those with Pr, Nd or a noble gas.", "properties": {"work of separation": {"bar": "missed, with an error in a change of 1.18 J/m², against a bar of 0.45 and 1.44 for predicting no change", "least_change_taken_as_resolved": "1.45 J/m²"}, "contact potential": {"bar": "missed, with an error in a change of 0.41 eV, against a bar of 0.30 and 0.82 for predicting no change", "least_change_taken_as_resolved": "0.45 eV"}}}, "warnings": ["Nothing tests how far the two crystals would react in time, or whether this interface could be grown. Other faces, endings or oxygen contents can give very different values."], "substrate": {"formula": "NbN", "space_group": "Fm-3m", "lattice_lengths_A": [4.404, 4.404, 4.404], "face": "(100)", "cells_in_the_ending": 1, "outer_planes_before_relaxing": "NbN, NbN at 2.2 Å", "on_the_relaxed_bare_face": "each element's outermost atom lies at a depth of 0.0 Å for N and 0.3 Å for Nb", "bare_work_function_eV": 2.98}, "film": {"formula": "Mo3Ge", "space_group": "Pm-3n", "lattice_lengths_A": [4.932, 4.932, 4.932], "face": "(100)", "cells_in_the_ending": 1, "outer_planes_before_relaxing": "Mo, Mo₂Ge at 1.2 Å, Mo at 2.5 Å", "on_the_relaxed_bare_face": "each element's outermost atom lies at a depth of 0.0 Å for Mo and 0.9 Å for Ge", "note": "The lattice lengths are the unstrained crystal's, and the bare levels the strained film's.", "bare_work_function_eV": 4.05}, "fit": "2 cells of Mo₃Ge(100) on 5 of NbN(100), with [01-1] along [01-3], in 48.5 Å² and 100 atoms; the film is strained by −0.1% and −0.1% in the plane and +0.2% along its normal", "values": {"work_of_separation_J_per_m2": 2.95, "shortest_distance_across_A": 2.15, "contact_potential_eV": 1.07}, "standard_errors": {}, "definitions": {"work_of_separation_J_per_m2": "The energy to part the interface into two relaxed slabs, with the film still strained.", "shortest_distance_across_A": "The shortest distance between an atom of the substrate and one of the film.", "contact_potential_eV": "The film's work function less the substrate's, on the bare faces that join."}, "search": ["the learned potential PET-MAD, with D3's dispersion, relaxed 32 placings of 2 pairs of endings, and has a work of separation of 2.90 J/m² for this one", "NbN ends, before relaxing and in one cell of its face, in NbN, NbN at 2.2 Å", "Mo₃Ge ends, before relaxing and in one cell of its face, in Mo, Mo₂Ge at 1.2 Å, Mo at 2.5 Å"], "other_endings": ["in the same DFT with Mo₃Ge ending in Mo₂Ge, Mo at 1.2 Å, Mo₂Ge at 2.5 Å, which ranks 0.56 J/m² behind: contact potential +1.68 eV and work of separation 2.41 J/m², with a bare work function of 4.67 eV for Mo₃Ge and Mo–N nearest across (its joined cell's furthest atom, of Nb, moved 0.79 Å)"], "bonding": "shortest distance across 2.15 Å (Mo–N, the film's atom first); contacts within 1.17 times their covalent radii and 0.7 Å of both atoms' shortest: Mo–N 4.1 per nm² at 2.15–2.16 Å, Mo–Nb 20.6 per nm² at 2.55–3.22 Å, Ge–Nb 4.1 per nm² at 3.00–3.02 Å", "structure": {"cell_A": [[3.114, 6.229, 0.0], [-6.229, 3.114, 0.0], [0.0, 0.0, 38.4]], "symbols": "Nb N Nb N Nb N Nb N Nb N Nb N Nb N Nb N Nb N Nb N Nb N Nb N Nb N Nb N Nb N Nb N Nb N Nb N Nb N Nb N Nb N Nb N Nb N Nb N Nb N Nb N Nb N Nb N Nb N Nb N Mo Mo Ge Mo Mo Mo Ge Mo Mo Mo Ge Mo Mo Mo Ge Mo Mo Mo Ge Mo Mo Mo Ge Mo Mo Mo Ge Mo Mo Mo Ge Mo Mo Mo Ge Mo Mo Mo Ge Mo", "substrate_atoms": 60, "positions_from_the_learned_potential_A": [[-1.55, 4.67, 7.45], [-3.11, 3.12, 7.17], [-3.11, 3.12, 9.37], [-1.56, 4.67, 9.56], [-1.56, 4.67, 11.72], [-3.11, 3.11, 11.72], [-3.13, 3.23, 14.03], [-1.65, 4.82, 13.89], [-1.45, 4.65, 16.08], [-3.07, 3.21, 16.28], [-3.06, 3.08, 18.9], [-1.57, 4.68, 18.32], [-1.55, 7.79, 7.45], [-3.11, 6.23, 7.17], [-3.11, 6.23, 9.37], [-1.56, 7.79, 9.56], [-1.56, 7.79, 11.72], [-3.11, 6.23, 11.72], [-3.07, 6.48, 13.92], [-1.39, 7.82, 13.83], [-1.49, 7.91, 16.04], [-3.07, 6.26, 16.11], [-3.38, 6.29, 18.27], [-1.5, 7.87, 18.22], [-4.67, 4.67, 7.45], [-6.22, 3.12, 7.17], [-6.23, 3.12, 9.37], [-4.67, 4.67, 9.56], [-4.67, 4.67, 11.72], [-6.23, 3.11, 11.72], [-6.02, 3.17, 13.95], [-4.62, 4.9, 13.84], [-4.66, 4.61, 16.02], [3.01, 6.27, 16.13], [-5.96, 3.17, 18.27], [-4.67, 4.73, 18.19], [1.56, 4.67, 7.45], [0.01, 3.12, 7.17], [0.0, 3.12, 9.37], [1.56, 4.67, 9.56], [1.56, 4.67, 11.72], [0.0, 3.11, 11.72], [0.02, 3.36, 13.93], [1.64, 4.88, 13.86], [1.43, 4.67, 16.05], [0.02, 3.05, 16.12], [-0.04, 3.28, 18.95], [1.48, 4.69, 18.23], [-1.55, 1.56, 7.45], [0.01, 6.23, 7.17], [0.0, 6.23, 9.37], [-1.56, 1.56, 9.56], [-1.56, 1.56, 11.72], [0.0, 6.23, 11.72], [0.02, 6.22, 14.07], [-1.48, 1.62, 13.88], [-1.62, 1.68, 16.09], [-0.02, 6.3, 16.31], [-0.0, 6.29, 18.63], [-1.51, 1.67, 18.32], [-4.29, 3.56, 31.01], [-0.4, 7.47, 31.02], [-1.57, 3.18, 31.23], [-2.34, 5.52, 30.22], [-2.73, 2.79, 28.8], [-0.41, 3.56, 28.79], [-4.68, 4.74, 28.73], [-2.35, 5.51, 27.65], [-4.29, 3.57, 26.37], [-0.4, 7.46, 26.37], [-1.57, 3.18, 26.37], [-2.35, 5.51, 25.17], [-2.74, 2.79, 23.92], [-0.4, 3.56, 23.93], [-4.68, 4.73, 23.92], [-2.35, 5.51, 22.74], [-4.32, 3.56, 21.45], [-0.44, 7.47, 21.48], [-1.57, 3.18, 21.45], [-2.09, 5.43, 20.29], [0.39, 5.11, 31.01], [1.16, 2.8, 31.02], [-3.12, 7.85, 31.23], [-0.79, 0.84, 30.22], [1.94, 4.35, 28.8], [-1.96, 8.24, 28.79], [-0.01, 6.29, 28.73], [-0.79, 0.84, 27.65], [0.38, 5.13, 26.37], [1.15, 2.79, 26.37], [-3.13, 7.85, 26.37], [-0.79, 0.84, 25.17], [1.95, 4.35, 23.91], [-1.98, 8.24, 23.9], [-0.01, 6.29, 23.92], [-0.79, 0.84, 22.74], [0.41, 5.11, 21.49], [1.18, 2.8, 21.47], [-3.13, 7.85, 21.14], [-1.05, 0.92, 20.29]], "relaxed_positions_A": [[-1.55, 4.67, 7.45], [-3.11, 3.12, 7.17], [-3.11, 3.12, 9.37], [-1.56, 4.67, 9.56], [-1.56, 4.67, 11.72], [-3.11, 3.11, 11.72], [-3.26, 3.09, 14.01], [-1.68, 4.56, 13.89], [-1.5, 4.67, 16.07], [-3.04, 3.13, 16.26], [-3.07, 3.02, 18.9], [-1.58, 4.61, 18.3], [-1.55, 7.79, 7.45], [-3.11, 6.23, 7.17], [-3.11, 6.23, 9.37], [-1.56, 7.79, 9.56], [-1.56, 7.79, 11.72], [-3.11, 6.23, 11.72], [-2.99, 6.26, 13.87], [-1.4, 7.63, 13.87], [-1.53, 7.84, 16.06], [-3.09, 6.22, 16.1], [-3.28, 6.25, 18.28], [-1.46, 7.82, 18.19], [-4.67, 4.67, 7.45], [-6.22, 3.12, 7.17], [-6.23, 3.12, 9.37], [-4.67, 4.67, 9.56], [-4.67, 4.67, 11.72], [-6.23, 3.11, 11.72], [-6.0, 3.09, 13.88], [-4.65, 4.82, 13.86], [-4.62, 4.56, 16.03], [3.05, 6.2, 16.08], [-6.0, 3.12, 18.27], [-4.65, 4.68, 18.19], [1.56, 4.67, 7.45], [0.01, 3.12, 7.17], [0.0, 3.12, 9.37], [1.56, 4.67, 9.56], [1.56, 4.67, 11.72], [0.0, 3.11, 11.72], [0.01, 3.25, 13.98], [1.75, 4.67, 13.87], [1.43, 4.63, 16.02], [0.03, 3.04, 16.22], [0.02, 3.21, 18.9], [1.5, 4.65, 18.18], [-1.55, 1.56, 7.45], [0.01, 6.23, 7.17], [0.0, 6.23, 9.37], [-1.56, 1.56, 9.56], [-1.56, 1.56, 11.72], [0.0, 6.23, 11.72], [0.03, 5.99, 13.97], [-1.53, 1.53, 13.91], [-1.53, 1.63, 16.12], [0.01, 6.28, 16.21], [0.02, 6.22, 18.58], [-1.48, 1.61, 18.31], [-4.26, 3.5, 31.04], [-0.37, 7.41, 31.04], [-1.54, 3.12, 31.25], [-2.32, 5.46, 30.24], [-2.7, 2.73, 28.82], [-0.38, 3.51, 28.81], [-4.65, 4.68, 28.76], [-2.32, 5.46, 27.68], [-4.26, 3.51, 26.4], [-0.37, 7.4, 26.4], [-1.54, 3.12, 26.4], [-2.31, 5.45, 25.19], [-2.69, 2.75, 23.94], [-0.39, 3.49, 23.94], [-4.65, 4.68, 23.92], [-2.33, 5.47, 22.75], [-4.3, 3.49, 21.45], [-0.4, 7.42, 21.51], [-1.54, 3.12, 21.48], [-1.99, 5.36, 20.29], [0.42, 5.06, 31.04], [1.19, 2.74, 31.04], [-3.09, 7.79, 31.25], [-0.76, 0.79, 30.24], [1.97, 4.29, 28.82], [-1.94, 8.18, 28.81], [0.02, 6.23, 28.76], [-0.76, 0.78, 27.68], [0.41, 5.07, 26.4], [1.18, 2.73, 26.4], [-3.1, 7.79, 26.4], [-0.77, 0.79, 25.19], [2.0, 4.3, 23.91], [-1.97, 8.17, 23.91], [0.02, 6.24, 23.93], [-0.75, 0.77, 22.75], [0.44, 5.05, 21.5], [1.22, 2.75, 21.46], [-3.1, 7.79, 21.16], [-1.11, 0.89, 20.3]], "largest_force_eV_per_A": 0.075}, "run_times": ["structure search with the learned potential PET-MAD and D3 (100 atoms): 226 s on 16 vCPUs (AMD EPYC).", "r²SCAN+rVV10 relaxation of a slab in our DFT code, 6 runs (40 to 100 atoms): 41 to 417 s each on 16 vCPUs (AMD EPYC).", "r²SCAN+rVV10 single point of a slab in our DFT code, 5 runs (40 to 100 atoms): 50 to 308 s each on 16 vCPUs (AMD EPYC, Intel Xeon)."]}